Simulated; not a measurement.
{"formula": "RbMnAlTe3", "space_group": "Cmcm", "property": "magnetic ground state among collinear orders", "method": {"name": "r²SCAN+rVV10", "program": "dft", "known_error": "On insulators without a U in our tests, it told rightly whether a magnet has a net moment or is an antiferromagnet in 124 of 135, missed measured ordered moments by 0.4 μB on average, and gave an order to 9 of 22 that really have none. Its competing phases and elements may have used any of our builds. Put on one zero, their energies agreed within 0.13 meV per atom in nine of ten, but about one magnetic run in fifty ended in another state."}, "notes": ["The moments are spins alone, and a site's is that within a sphere whose radius is about 0.4 of its atom's shortest bond.", "The values with spin–orbit coupling rest on a further run, with no atom moved and the spins started along c. All the others leave it out.", "Without a U, the gap in r²SCAN+rVV10 of a compound with moments on an open d shell can be several times too narrow."], "caution": "Some of these results are doubtful; see the notes after them.", "structure": {"cell": {"a": 4.206, "b": 16.193, "c": 11.448}, "sites": [["Rb", "4c", 0, 0.2506, 0.25], ["Mn", "4a", 0, 0, 0], ["Al", "4c", 0, 0.5378, 0.25], ["Te", "4c", 0, 0.9356, 0.25], ["Te", "8f", 0, 0.3807, 0.5565]], "relaxed_in": "r²SCAN+rVV10", "starting_structure": "a calculated one from the Open Quantum Materials Database"}, "values": {"magnetic_order": "antiferromagnetic", "kind_of_order_is_decided_in_this_method": true, "net_moment_μB_per_formula_unit": 0.0, "site_moments_μB": {"Mn": [4.5, -4.5]}, "with_spin_orbit": {"sizes_of_spin_moments_μB": {"Mn": 4.5}}, "without_it_on_the_same_k_points": {"sizes_of_spin_moments_μB": {"Mn": 4.5}}, "list_of_orders": [{"order": "the ground state's order (spins opposed in none of the Mn–Mn pairs at 4.21 Å, all at 5.72 Å and none at 8.37 Å)", "energy_meV_per_magnetic_atom": -27}, {"order": "spins opposed in none of the Mn–Mn pairs at 4.21 Å, all at 5.72 Å and all at 8.37 Å", "energy_meV_per_magnetic_atom": -27}, {"order": "spins opposed in all of the Mn–Mn pairs at 4.21 Å, all at 5.72 Å and half at 8.37 Å", "energy_meV_per_magnetic_atom": -16.9}, {"order": "spins opposed in none of the Mn–Mn pairs at 4.21 Å, half at 5.72 Å and all at 8.37 Å", "energy_meV_per_magnetic_atom": -14.5}, {"order": "parallel spins", "energy_meV_per_magnetic_atom": 0}]}, "ground_state": {"method": "r²SCAN+rVV10", "program": "dft", "energy_above_hull_meV_per_atom": 43}, "notes_on_the_results": {"notes": ["By their coarse meshes of k-points, the list's energies can be several meV off.", "Spins are parallel out to 4.21 Å, and opposed in all of the Mn–Mn pairs at 5.72 Å and in all at 7.10 Å. The spins form alternating (001) layers, 5.7 Å apart.", "This is the lowest state found from nine collinear starts. The list's distances and energies, per Mn, are from rougher runs with fewer k-points, on the structure relaxed from parallel spins. With the full k-points, and relaxed only where that promised a gain, this state lies 26 meV per Mn below parallel spins. Relaxing this order promised next to no gain, so its structure is the one to which the parallel start relaxed. The list leaves out further states, from −14.1 up."]}}